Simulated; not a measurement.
{"formula": "K2HgZn2H6", "space_group": "P-1", "property": "relaxed structure and formation energy", "method": {"name": "r²SCAN", "program": "dft", "known_error": "On compounds other than oxides and halides in our tests, it missed measured formation enthalpies by 0.06 eV per atom and volumes by 1.6% on average. Its competing phases and elements may have used any of our builds. Put on one zero, their energies agreed within 0.13 meV per atom in nine of ten, but about one magnetic run in fifty ended in another state."}, "notes": ["A learned potential took the relaxation's first steps, and DFT finished it. No distortion of lower symmetry was looked for, except any that an order of spins or orbitals brings, so the crystal may be unstable against one.", "The values with spin–orbit coupling rest on a further run, with no atom moved. All the others leave it out.", "The hull is built from a list of measured and predicted phases of these elements, in the same method. Most of those were relaxed by a learned potential and then loosely by DFT, which in a few left the potential's cell as it was.", "The formation energy leaves out zero-point energy, which matters with so much hydrogen.", "A label such as H1 counts that element's sites, in the structure's order.", "The formation energy is relative to bcc K, solid Hg, hcp Zn and H₂ molecules.", "Our list of phases has no other structure of this formula, so none was compared.", "The gap in r²SCAN is typically 20 to 30% too narrow, by our tests.", "With spin–orbit coupling a gap in r²SCAN is usually too narrow, so it needn't be nearer the real one than the gap without."], "values": {"formation_energy_eV_per_atom": -0.165, "energy_above_hull_meV_per_atom": 47, "cohesive_energy_eV_per_atom": 1.9, "band_gap_eV": 3.13, "gap_is_direct": false, "least_direct_gap_eV": 3.55, "density_g_per_cm3": 3.33, "volume_Å3_per_atom": 18.84, "magnetic_order": "none", "formation_energy_with_spin_orbit_eV_per_atom": -0.158, "band_gap_with_spin_orbit_eV": 2.99, "least_direct_gap_with_spin_orbit_eV": 3.39, "dimensions_of_bonding": 3, "is_polar": false, "nearest_neighbours_Å": {"Zn–H": 1.58, "K–H": 2.56, "Hg–H": 3.29}, "neighbours": {"K": "7 H at 2.56 to 3.06 Å, 5 Zn (3 at 3.41 to 3.51 and 2 at 3.94 to 4.00 Å) and 2 Hg at 3.74 and 3.98 Å", "Hg": "10 H at 3.29 to 3.71 Å, 2 Zn at 3.44 Å and 4 K (2 at 3.74 and 2 at 3.98 Å)", "Zn": "4 H at 1.58 to 1.81 Å and 1 Zn at 2.52 Å [ZnH₄, with angles of 88 to 127°]", "H1": "2 Zn at 1.71 and 1.81 Å (92° apart), 2 K at 2.75 and 2.83 Å and 1 Hg at 3.53 Å", "H2": "1 Zn at 1.60 Å, 3 K (1 at 2.64, 1 at 2.88 and 1 at 3.06 Å) and 2 Hg at 3.50 and 3.71 Å", "H3": "1 Zn at 1.58 Å, 2 K at 2.56 and 2.85 Å and 2 Hg at 3.29 and 3.61 Å"}, "lowest_mixture_of_other_formulas": [{"formula": "K2ZnH4", "space_group": "Pnma", "share_of_atoms": 0.581, "formation_energy_eV_per_atom": -0.327, "structure_is_from": "the Materials Project"}, {"formula": "H2", "share_of_atoms": 0.214}, {"formula": "KZn13", "space_group": "Fm-3c", "share_of_atoms": 0.106, "formation_energy_eV_per_atom": -0.105, "structure_is_from": "the Materials Project"}, {"formula": "KHg11", "space_group": "Pm-3m", "share_of_atoms": 0.099, "formation_energy_eV_per_atom": -0.114, "structure_is_from": "the Materials Project"}], "energy_above_that_mixture_meV_per_atom": 47}, "structure": {"cell": {"a": 5.16, "b": 6.45, "c": 6.972, "alpha": 100.78, "beta": 103.69, "gamma": 106.96}, "sites": [["K", "2i", 0.4395, 0.7022, 0.2588], ["Hg", "1a", 0, 0, 0], ["Zn", "2i", 0.1739, 0.6394, 0.6653], ["H", "2i", 0.1784, 0.4218, 0.4621], ["H", "2i", 0.2054, 0.5369, 0.8576], ["H", "2i", 0.3809, 0.8659, 0.6492]], "relaxed_in": "r²SCAN", "before_relaxation": {"source": "a calculated one from the Alexandria database", "space_group": "P-1", "cell": {"a": 5.177, "b": 6.509, "c": 6.985, "alpha": 100.86, "beta": 103.84, "gamma": 107.25}, "sites": [["K", "2i", 0.4443, 0.7024, 0.2611], ["Hg", "1a", 0, 0, 0], ["Zn", "2i", 0.1757, 0.6429, 0.6674], ["H", "2i", 0.1814, 0.4241, 0.4626], ["H", "2i", 0.21, 0.5402, 0.8613], ["H", "2i", 0.3805, 0.8706, 0.648]]}}, "notes_on_the_results": {"notes": ["Through its 10 H, Hg shares faces with 2 Zn, edges with 4 Hg, and corners with 6 Zn. Through its 4 H, Zn shares a face with 1 Hg, an edge with 1 Zn, and corners with 3 Hg. That count leaves out K.", "No moments survive from a start with parallel spins.", "The band gap is indirect, from a point near k = (−0.08, 0.08, 0.17) to the zone-boundary point k = (0.5, 0, −0.5). The least direct gap lies at a point near k = (0.08, 0, −0.33). Here k is in the reciprocal axes of the conventional cell."]}, "run_times": {"relaxation_and_ground_state": ["The learned potential PET-MAD, first guess at the structure, which DFT may not use (11 atoms): 14 s on 4 vCPUs (AMD EPYC).", "r²SCAN single point, 2 runs (11 atoms): 9 s (36 k-points) and 20 s (60 k-points, spin-polarised) on 4 vCPUs (Intel Xeon).", "r²SCAN single point (11 atoms, 210 k-points): 8 s on 16 vCPUs (Intel Xeon).", "r²SCAN relaxation (11 atoms, 60 k-points, 7 steps): 10 s on 16 vCPUs (Intel Xeon).", "r²SCAN single point with band energies, 2 runs (11 atoms, 60 k-points): 8 s (bands at 67 k-points) and 9 s (bands at 180 k-points) on 16 vCPUs (Intel Xeon).", "r²SCAN single point with band energies (11 atoms, 60 k-points, bands at 30 k-points): 14 s on 4 vCPUs (Intel Xeon).", "r²SCAN+SOC single point with band energies, 2 runs (11 atoms, 36 k-points): 9 s (bands at 14 k-points) and 14 s (with a search for the band edges over many further k-points) on 16 vCPUs (Intel Xeon).", "Together these used 19 vCPU-minutes."]}}